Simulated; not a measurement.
{"formula": "SrAu2Sn2", "space_group": "I4/mmm", "property": "orbital make-up of the electronic states", "method": {"name": "r²SCAN, with Löwdin's projections of the states", "program": "our DFT code", "known_error": "In our tests on 61 crystals, our DFT code and VASP agreed within 0.05 eV on a centre and 1 point on a share nine times in ten, but another choice of orbitals often changes a share by 10 to 60% of itself, and typically moves a centre by 0.1 eV, or by 0.3 for an early metal's d and 0.7 for a metal's p."}, "notes": ["Our DFT code projects the states on free atoms' orbitals, made orthogonal by Löwdin's method, and our own script averages over energy, so counts and shares are approximate.", "A shell's centre is the mean energy of the middle 80% of its filled states, over all its element's atoms, and its marks are the means around their 10% and 90% points. Its count includes its share of the bonds, so a formally empty shell has one too.", "Energies are from the Fermi level, and states are counted down to −12 eV, or −17 for Sn 5s and Sn 5p. A shell may have gaps between its marks, so its centre is a mean and needn't be a level. Weight in a distant band can pull a mark far out, and the centre too.", "Densities of states are of both spins, and are converged to about 5%, except beside narrow peaks and in dips. Those at the Fermi level are averaged over about 0.1 eV, so beside a steep edge they take in its tail.", "The rest of the states lies in shells that aren't named, such as most elements' outer s, or in no orbital, as between the atoms. Most metals' empty p shells aren't projected on, so their neighbours' counts and shares take in part of that weight.", "The empty d shell of Sr is projected on for the shares, and not for the counts.", "The d shell of Sr is wide enough to take in part of the neighbours' states, so its weight at the Fermi level can be too high.", "These states are calculated without spin–orbit coupling, which would split Au 5d and Sn 5p."], "caution": "The crystal's structure or ground state is in some doubt; see the notes after the results.", "structure": {"cell": {"a": 4.813, "c": 11.045}, "sites": [["Sr", "2a", 0, 0, 0], ["Au", "4d", 0, 0.5, 0.25], ["Sn", "4e", 0, 0, 0.3711]], "relaxed_in": "r²SCAN", "starting_structure": "a calculated one from the Open Quantum Materials Database"}, "values": {"filled_shells": {"Au 5d": {"electrons_per_atom": 9.7, "centre_eV": -4.89, "lower_mark_eV": -5.9, "upper_mark_eV": -3.6}, "Sn 5s": {"electrons_per_atom": 1.6, "centre_eV": -7.61, "lower_mark_eV": -9.7, "upper_mark_eV": -2.0}, "Sn 5p": {"electrons_per_atom": 3.2, "centre_eV": -3.09, "lower_mark_eV": -6.4, "upper_mark_eV": -0.6}}, "states_at_the_fermi_level_per_eV_per_atom": 0.33, "mean_states_per_eV_per_atom_in_ranges_from_the_fermi_level": {"−1.5 to 0 eV": 0.43, "−0.3 to 0 eV": 0.35, "0 to 0.3 eV": 0.34, "0 to 1.5 eV": 0.28}, "shares_at_the_fermi_level_percent": {"Sn 5p": 47, "Sr 4d": 20, "Au 5d": 10, "Sn 5s": 6, "the rest": 17}, "states_at_the_fermi_level_per_eV_per_atom_of_its_element": {"Sr 4d": 0.33, "Au 5d": 0.087, "Sn 5s": 0.049, "Sn 5p": 0.39}}, "ground_state": {"method": "r²SCAN", "program": "our DFT code", "energy_above_hull_meV_per_atom": 40, "magnetic_order": "none"}, "notes_on_the_results": {"notes": ["Within 1.5 eV of the Fermi level the density of states, per eV and atom and averaged over about 0.1 eV, is highest (0.50) at −0.90 eV. Within 1.5 eV of the Fermi level it is lowest (0.14) at +1.45 eV.", "The remaining notes are on the crystal's structure and ground state.", "The crystal lies 40 meV per atom above another structure of this formula, one from the Materials Project in space group P4/nmm."]}, "run_times": {"this_property": ["Our DFT code, r²SCAN single point with density of states, 2 runs (5 atoms, 8×8×8 k-mesh, 15×15×15 k-mesh for the density of states): 77 to 79 s each on 4 vCPUs (Intel Xeon).", "Of these, the runs added for the analysis of the shells (methods run: r²SCAN) used 5.1 vCPU-minutes.", "Of these, the runs added for the analysis of the Fermi level (methods run: r²SCAN) used 5.3 vCPU-minutes.", "A calculation may also rest on runs that weren't added for it."]}}